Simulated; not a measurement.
{"formula": "La4As2O3S6", "space_group": "Iba2", "property": "surface energy and band edges", "of": {"face": "(1 1 0)", "termination": "S, with As at 1.12 Å, S at 1.28 Å and La at 2.66 Å beneath it as cut"}, "method": {"name": "r²SCAN on a slab, with HSE06 for the band edges that are marked so", "program": "dft", "known_error": "In our tests on ten faces, ionisation energies were on average 0.4 eV off in HSE06 and 0.8 in r²SCAN, and up to 1.1 and 1.7 too low (MgO), and seven faces' affinities 0.3 and 0.4 eV off on average, and up to 0.9 and 1.2; the surface energy is untested."}, "notes": ["The band edges are the crystal's own, and leave out the face's states in the gap.", "The cut isn't flat, but goes round some atoms.", "The cut breaks 12.0 La–S (3.03 to 3.17 Å) bonds per nm², for the two new faces together.", "The slab is bare and stoichiometric. A learned potential (PET-OMat) chose its cut and starting positions, from which r²SCAN relaxed it, with its middle held. A reconstruction may have been missed.", "The remaining notes are on the crystal's structure and ground state.", "The gap in r²SCAN is typically 20 to 30% too narrow, by our tests."], "caution": "Some of these results are doubtful; see the notes after them.", "values": {"surface_energy_J_per_m2": 0.49, "ionisation_energy_eV": 6.41, "electron_affinity_eV": 4.27, "ionisation_energy_hse06_eV": 6.77, "electron_affinity_hse06_eV": 4.05, "gap_at_face_eV": 1.99, "filled_surface_states_above_valence_top_eV": 0.15, "tensile_surface_stress_averaged_over_directions_N_per_m": 0.1, "outer_atoms_move_out_from_slab_middle_A": {"S": 0.05}}, "structure": {"cell": {"a": 12.142, "b": 19.193, "c": 5.887}, "sites": [["La", "8c", 0.101, 0.0745, 0.0004], ["La", "8c", 0.1082, 0.2212, 0.5], ["As", "8c", 0.1259, 0.3939, 0.1117], ["O", "4a", 0, 0, 0.2569], ["O", "8c", 0.0004, 0.1559, 0.7553], ["S", "8c", 0.1325, 0.2784, 0.0021], ["S", "8c", 0.1605, 0.3757, 0.48], ["S", "8c", 0.202, 0.0758, 0.4996]], "relaxed_in": "r²SCAN", "starting_structure": "a calculated one from the Materials Project", "slab": {"atoms": 90, "thickness_A": 30.8, "surface_cell": {"a": 5.89, "b": 11.73, "gamma": 75.5}}}, "ground_state": {"method": "r²SCAN", "program": "dft", "energy_above_hull_meV_per_atom": 0, "magnetic_order": "none"}, "notes_on_the_results": {"notes": ["Relaxing moves S atoms by up to 2.6 Å, so the values are of a face that has rearranged, and may no longer end as it was cut.", "Another cut of this face gives 0.49 J/m²."]}, "run_times": {"this_property": ["The learned potential PET-OMat, first guess at the structure, which DFT may not use (30 atoms): 8 s on 4 vCPUs (AMD EPYC).", "The learned potential PET-OMat, screening and relaxations of candidate slabs, 4 runs: from 95 s (at most 128 atoms, 1 face) to 7.8 min (at most 128 atoms, 14 faces) on 16 vCPUs, summing to 14 min.", "r²SCAN relaxation in a fixed cell, 10 runs (cell with vacuum): from 32 s (60 atoms, 3 k-points, 7 steps) to 1.9 min (90 atoms, 9 k-points, 6 steps) on 16 vCPUs (AMD EPYC), summing to 12 min.", "r²SCAN single point, 15 runs (cell with vacuum): from 13 s (60 atoms, 3 k-points) to 76 s (90 atoms, 8 k-points) on 16 vCPUs (AMD EPYC), summing to 10 min.", "r²SCAN single point, 3 runs (30 atoms): from 33 s (32 k-points) to 65 s (24 k-points) on 4 vCPUs, summing to 2.3 min.", "r²SCAN single point with band energies, 5 runs (90 atoms, 8 k-points, cell with vacuum): from 2.8 min (bands at 18 k-points) to 3.9 min (bands at 13 k-points) on 16 vCPUs (AMD EPYC), summing to 16 min.", "r²SCAN single point with band energies (30 atoms, 16 k-points, bands at 1 k-point): 27 s on 4 vCPUs (Intel Xeon).", "HSE06 single point with band energies (30 atoms, 16 k-points, bands at 1 k-point): 32 s on 32 vCPUs (AMD EPYC).", "HSE06 single point, 5 runs (60 atoms, cell with vacuum): from 94 s (3 k-points) to 4.0 min (9 k-points) on 16 vCPUs, summing to 14 min.", "Together these used 18 vCPU-hours.", "These runs were for 5 cuts of its faces together."]}}